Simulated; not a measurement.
{"formula": "Ag2BeSnTe4", "space_group": "I-42m", "property": "electric field gradients and quadrupole couplings", "method": {"name": "r²SCAN+rVV10", "program": "dft", "known_error": "In our tests on 74 crystals, 83 quadrupole couplings of various elements lay typically 10% from the measured ones, and within 25% four times in five, though small ones can be far off."}, "notes": ["The gradients are for atoms at rest. Vzz is the tensor's principal value of largest size. A coupling is the size of eQVzz/h, for the isotope's tabulated quadrupole moment Q (Stone, IAEA, INDC(NDS)-0833, 2021).", "Spin–orbit coupling is left out, which can move the gradients at and beside Sn and Te. In our tests it moved some heavy elements' by next to nothing, and Bi's in Bi₂Se₃ by over half.", "The remaining notes are on the crystal's structure and ground state.", "r²SCAN+rVV10 puts Cu's and Ag's filled d levels too high, so such a compound's gap is typically 0.6 to 1.1 eV too narrow, and can close."], "caution": "Some of these results are doubtful; see the notes after them.", "values": {"sites": {"Ag": {"Vzz_1e21_V_per_m2": -4.04, "asymmetry": 0.0}, "Be": {"Vzz_1e21_V_per_m2": -0.02}, "Sn": {"Vzz_1e21_V_per_m2": 3.79, "asymmetry": 0.0}, "Te": {"Vzz_1e21_V_per_m2": 45.7, "asymmetry": 0.51}}}, "structure": {"cell": {"a": 6.048, "c": 13.03}, "sites": [["Ag", "4d", 0, 0.5, 0.25], ["Be", "2a", 0, 0, 0], ["Sn", "2b", 0, 0, 0.5], ["Te", "8i", 0.2259, 0.2259, 0.1181]], "relaxed_in": "r²SCAN+rVV10", "starting_structure": "a calculated one, made by putting other elements into a structure from the Materials Project or the Crystallography Open Database and relaxing it with the learned potential PET-OMat"}, "ground_state": {"method": "r²SCAN+rVV10", "program": "dft", "energy_above_hull_meV_per_atom": 59, "magnetic_order": "none"}, "notes_on_the_results": {"notes": ["At Ag, Sn and Te, a coarser mesh of k-points may change the gradient by up to a quarter, or by 0.04 × 10²¹ V/m² where it is small.", "At Be the asymmetry comes out as 0.00, with Vzz along c, and 9Be's coupling and highest NQR line as 0.021 and 0.01 MHz. Only Vzz is given as a value, and it shows only that the gradient is near zero, since in a metal so small a one may be mostly the k-mesh's noise."]}, "run_times": {"this_property": ["r²SCAN+rVV10 single point with electric field gradients, 2 runs (8 atoms): 10 s (864 k-points) and 17 s (2,025 k-points) on 16 vCPUs (AMD EPYC)."]}}